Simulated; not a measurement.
{"what": "The passage of one V atom through monolayer 1T-SnS₂ with no defect.", "series": ["Metals through monolayer 1T-SnS₂ with no defect (the metal changes)", "V through openings in monolayer 1T-SnS₂ (the opening changes)", "V through sheets with no defect (the sheet changes)"], "method": "Plane-wave PAW DFT in our DFT code, with a smooth cutoff about 390 eV, Gaussian smearing of 0.01 eV, a dipole correction and a search for lower electronic states at each minimum and top. Structures, and every value that names no other method, are from r²SCAN+rVV10 on Γ alone, at its own lattice constant. The values of HSE06+rVV10, rev-vdW-DF2, RPBE are single points at those structures, and not their own minima or saddles. HSE06's rVV10 has our DFT code's own fitted damping. RPBE has no dispersion. Each value under energies includes the change that r²SCAN+rVV10 gave on a Γ-centred 3×3 k-mesh. The periodic cell is neutral, with one guest, and the sheet free-standing, with no substrate, metal film or field. Energies are static, with no zero-point or thermal terms, and with collinear spin and no spin–orbit coupling.", "search": "The learned potential PET-MAD-S 1.6 proposed the structures: it dropped the atom on up to ten spots of each face (or of one, where they're alike) and put it at 16 random places in the sheet, all within 2.4 Å of the cell's middle, and relaxed 11 ways through, of which 2 had their minima relaxed in DFT. The minima and tops given here were then relaxed in r²SCAN+rVV10, with every atom free and the cell fixed, the tops by a climbing elastic band. The atom was also dropped on any of the usual sites that those lacked in r²SCAN+rVV10 itself. The path is the lowest over all those hops, which may be joined through copies by symmetry. Hops that looked far lower than the highest weren't climbed. No path was tried on which the atom stays behind in place of one of the sheet's, so a lower route may exist.", "lab_check": "The barriers are unchecked, as we found no measured one for a metal's passage through a known opening. Against related measurements, mostly on supported sheets or bulk crystals, r²SCAN+rVV10 missed two of our marks. Taking a top under the free atom's energy plus 0.3 eV as passable, it gave 4 of 5 reported outcomes (3 of them inferred with DFT's help), but not the only one that was blocked, Au at bilayer silica. For K on graphene it gave a binding 46% (0.46 eV) stronger, and a height just over 7% lower, than those on graphite, against marks of 25% and 7%. It met our marks on 6 bond lengths in graphene's holes (1.2% off on average; 4 are EXAFS fits of N-doped carbon powders) and on adatoms' sites and magnetism (5 of 6 right, but not Co's site).", "known_errors": "The search can miss a lower path or minimum. A second one, with other random starts and twice the effort, moved 5 of 58 random cases' barriers by over 0.1 eV: one down by 0.4 eV (53%), and four up by 8 to 14%. Another learned potential led DFT to a barrier over 0.1 eV lower in 2 of 27 (by 4 to 5%), and to such a deeper minimum in 1 of 28 (by 7% of its binding). Cells about twice as large moved 10 barriers by 0.05 eV on average (1.5% of their mean, but 45% of the smallest), and their binding energies by up to 7%, though the cases that depend most on the k-mesh weren't among them. In 4 cases VASP, on the same structures, differed by up to 0.02 eV in the barrier (at most 8%) and up to 0.13 eV in the binding energy (29% of that one).", "definitions": "A minimum counts if the guest has pulled none of the sheet's atoms from its place, or else only where no other was found. A landing is the lowest such one that an atom dropped from that side relaxed into, which can lie within the sheet, or at which the proposed paths stopped at over 2.0 Å from the middle on that side, if the way from there has the same top. A barrier is the path's top over that landing, so it leaves out the energy to get away again afterwards. The binding energy is the free atom's and the empty sheet's, less that of the deepest minimum that counts, which needn't lie on the path. A height is over the sheet's middle plane, as that lies about the atom. The solid metal is bcc V. An atom is out of its place if it has lost over half of its bonds or, except at a landing, if the guest has taken its site. Such exchanges weren't searched for, and can lie much deeper.", "doubts": ["Some of these results are doubtful; see the notes after them."], "empty_sheet": {"cell": "Sn16S32", "unstrained_lattice_constant_A": 3.655, "faces_are_alike": true, "widest_straight_channel_radius_to_the_nuclei_A": 1.21, "cell_moment_muB": {"r²SCAN+rVV10": 0.0, "HSE06+rVV10": 0.0, "rev-vdW-DF2": 0.0, "RPBE": 0.0}, "highest_filled_and_lowest_empty_level_from_the_upper_vacuum_eV": {"r²SCAN+rVV10": [-7.16, -5.14], "HSE06+rVV10": [-7.49, -4.97]}}, "free_atom_moment_muB": {"r²SCAN+rVV10": 5.0, "HSE06+rVV10": 5.0, "rev-vdW-DF2": 5.0, "RPBE": 5.0}, "outcome": "In r²SCAN+rVV10 the cell's moment is 3 μB at the upper landing and 1 at the top, so the barrier assumes that the spin changes freely on the way.", "energies": {"barrier_from_above_eV": {"r²SCAN+rVV10": 2.45, "HSE06+rVV10": 2.45, "rev-vdW-DF2": 1.9, "RPBE": 2.06}, "binding_energy_eV": {"r²SCAN+rVV10": 4.51, "HSE06+rVV10": 4.05, "rev-vdW-DF2": 5.04, "RPBE": 4.33}, "top_over_the_free_atom_eV": {"r²SCAN+rVV10": -2.05, "HSE06+rVV10": -1.59, "rev-vdW-DF2": -3.14, "RPBE": -2.27}, "deepest_minimum_over_the_solid_metal_eV": {"r²SCAN+rVV10": 0.4}, "top_over_the_solid_metal_eV": {"r²SCAN+rVV10": 2.86}}, "rates": {"about": "log₁₀ of the passages a second of an atom at the upper landing, by Arrhenius's law with an assumed, and not calculated, attempt frequency of 10¹³ per second. It leaves out getting away on the far side, and the atom's leaving by easier ways.", "at_100_C": {"r²SCAN+rVV10": -20.1, "HSE06+rVV10": -20.1, "rev-vdW-DF2": -12.7, "RPBE": -14.8, "spread_in_decades": 7.4}, "at_400_C": {"r²SCAN+rVV10": -5.3, "HSE06+rVV10": -5.3, "rev-vdW-DF2": -1.2, "RPBE": -2.4, "spread_in_decades": 4.1}}, "landing_from_above": {"nearest_neighbours_A": {"S": [2.29, 2.3, 2.32], "Sn": [2.58]}, "guest_hirshfeld_moment_muB": 2.04, "guest_bader_charge_e": 1.29, "sheet_bonds_opened": ["S–Sn from 2.57 to 3.24 Å", "S–Sn from 2.57 to 3.28 Å", "S–Sn from 2.57 to 3.23 Å"], "largest_move_of_a_sheet_atom_A": 0.68, "cell_moment_muB": {"r²SCAN+rVV10": 3.0, "HSE06+rVV10": 3.0, "rev-vdW-DF2": 3.0, "RPBE": 3.0}, "about_the_moments": "On the finer k-mesh r²SCAN+rVV10 gives the cell 2.78 μB, so these moments, and the splitting of any levels, come partly from the coarser one.", "highest_filled_and_lowest_empty_level_from_the_upper_vacuum_eV": {"r²SCAN+rVV10": [-5.25, -5.04], "HSE06+rVV10": [-5.27, -4.87]}}, "top_of_the_path": {"height_A": -0.29, "nearest_neighbours_A": {"S": [2.11, 2.37, 2.58, 2.67], "Sn": [2.55, 2.56]}, "guest_hirshfeld_moment_muB": 1.08, "guest_bader_charge_e": 1.31, "sheet_bonds_opened": ["S–Sn from 2.57 to 3.86 Å", "S–Sn from 2.57 to 3.21 Å", "S–Sn from 2.57 to 3.24 Å", "S–Sn from 2.57 to 3.15 Å", "S–Sn from 2.57 to 3.10 Å", "S–Sn from 2.57 to 3.24 Å"], "largest_move_of_a_sheet_atom_A": 1.25, "cell_moment_muB": {"r²SCAN+rVV10": 1.0, "HSE06+rVV10": 1.0, "rev-vdW-DF2": 1.0, "RPBE": 1.0}, "highest_filled_and_lowest_empty_level_from_the_upper_vacuum_eV": {"r²SCAN+rVV10": [-5.87, -5.15], "HSE06+rVV10": [-6.05, -4.99]}, "energy_of_bending_the_sheet_alone_eV": 6.72}, "lower_minimum_with_an_atom_of_the_sheet_out_of_its_place": {"under_the_deepest_that_counts_eV": 1.92, "height_A": -0.06, "from_the_axis_A": 1.83, "nearest_neighbours_A": {"S": [2.44, 2.44, 2.44, 2.54, 2.54, 2.54], "Sn": [3.07]}, "sheet_bonds_opened": ["S–Sn from 2.57 to 4.85 Å", "S–Sn from 2.57 to 4.85 Å", "S–Sn from 2.57 to 4.85 Å"]}, "path": {"about": "From above to below, in r²SCAN+rVV10, without the finer mesh. Energies count from the landing from above, and the images' include the smearing's entropy.", "steps": [{"minimum_eV": 0.0, "nearest_neighbours_A": {"S": [2.29, 2.3, 2.32], "Sn": [2.58]}}, {"hop": "climbed", "top_eV": 1.19, "images_height_A": [2.27, 2.19, 2.09, 1.89, 1.67, 1.05], "images_eV": [0.0, 0.49, 1.0, 1.19, 0.74, 0.42], "images_cell_moment_muB": [3.0, 3.0, 3.0, 3.0, 1.0, 1.0]}, {"minimum_eV": 0.42, "height_A": 1.05, "nearest_neighbours_A": {"S": [2.19, 2.4, 2.4, 2.56], "Sn": [2.58, 2.58, 2.95]}}, {"hop": "climbed", "top_eV": 2.33, "images_height_A": [1.05, 0.82, 0.45, -0.29, -0.59, -0.81, -1.04, -1.05], "images_eV": [0.42, 0.86, 1.82, 2.33, 1.86, 1.19, 0.55, 0.42], "images_cell_moment_muB": [1.0, 1.0, 1.0, 1.0, 1.0, 1.0, 1.0, 1.0]}, {"minimum_eV": 0.42, "height_A": -1.05, "nearest_neighbours_A": {"S": [2.19, 2.4, 2.4, 2.56], "Sn": [2.58, 2.58, 2.95]}}, {"hop": "climbed", "top_eV": 1.55, "images_height_A": [-1.05, -1.11, -1.37, -1.56, -2.11, -2.27], "images_eV": [0.42, 0.87, 1.55, 1.33, 0.24, 0.0], "images_cell_moment_muB": [1.0, 1.0, 3.0, 3.0, 3.0, 3.0]}, {"minimum_eV": 0.0, "nearest_neighbours_A": {"S": [2.29, 2.3, 2.32], "Sn": [2.58]}}], "higher_paths_tops_eV": [2.48]}, "structures": {"about": "Cartesian positions in Å, from r²SCAN+rVV10, of the guest and of 24 of the sheet's atoms about its way.", "cell": [[14.62, 0.0, 0.0], [-7.31, 12.662, 0.0], [0.0, 0.0, 17.0]], "empty": ["Sn -0.91 1.58 0.00", "S 0.91 0.53 1.46", "S -0.91 -0.53 -1.46", "S -0.91 3.69 1.46", "S -2.74 2.64 -1.46", "Sn 2.74 -4.75 0.00", "Sn 0.91 -1.58 0.00", "S 2.74 -2.64 1.46", "S 0.91 -3.69 -1.46", "Sn 2.74 1.58 0.00", "S 4.57 0.53 1.46", "S 2.74 -0.53 -1.46", "S 2.74 3.69 1.46", "S 0.91 2.64 -1.46", "Sn 4.57 -1.58 0.00", "S -4.57 -2.64 1.46", "Sn -4.57 1.58 0.00", "S -2.74 0.53 1.46", "S -4.57 -0.53 -1.46", "Sn -0.91 -4.75 0.00", "S 0.91 -5.80 1.46", "Sn -2.74 -1.58 0.00", "S -0.91 -2.64 1.46", "S -2.74 -3.69 -1.46"], "landing_from_above": ["V 0.94 -1.59 1.89", "Sn -0.94 1.61 0.00", "S 0.86 0.69 1.63", "S -1.05 -0.45 -1.61", "S -0.93 3.71 1.49", "S -2.74 2.65 -1.47", "Sn 2.75 -4.78 0.00", "Sn 0.93 -1.59 -0.68", "S 2.93 -2.76 1.64", "S 0.94 -3.86 -1.63", "Sn 2.75 1.60 0.02", "S 4.58 0.50 1.47", "S 2.90 -0.46 -1.63", "S 2.75 3.71 1.50", "S 0.90 2.65 -1.44", "Sn 4.60 -1.58 0.00", "S -4.59 -2.63 1.49", "Sn -4.58 1.59 0.00", "S -2.73 0.53 1.46", "S -4.58 -0.54 -1.46", "Sn -0.93 -4.77 0.03", "S 0.95 -5.80 1.47", "Sn -2.78 -1.58 0.01", "S -1.06 -2.67 1.63", "S -2.76 -3.69 -1.43"], "top_of_the_path": ["V -0.78 -1.45 -0.36", "Sn -0.81 1.72 0.12", "S 1.10 1.03 2.04", "S -0.63 -0.18 -2.04", "S -0.95 3.78 1.56", "S -2.62 2.69 -1.50", "Sn 2.60 -4.64 0.13", "Sn 1.28 -1.27 1.13", "S 3.01 -2.73 1.98", "S 0.68 -3.37 -1.26", "Sn 2.90 1.67 0.38", "S 4.83 0.61 1.73", "S 2.73 -0.49 -0.90", "S 2.84 3.84 1.61", "S 1.02 2.59 -1.25", "Sn 4.66 -1.53 0.30", "S -4.47 -2.63 0.94", "Sn -4.44 1.50 -0.24", "S -2.39 0.16 1.03", "S -4.91 -0.42 -1.97", "Sn -1.02 -4.80 -0.10", "S 0.82 -5.82 1.47", "Sn -3.16 -1.93 -1.13", "S -1.39 -2.91 1.40", "S -2.97 -4.24 -1.97"]}, "notes_on_the_results": {"doubts": ["The finer k-mesh moved r²SCAN+rVV10's binding energy from 4.78 to 4.51 eV, so it probably depends on the cell's size too. On that mesh the guest leaves a band partly filled, which at this coverage costs an energy that a lone atom wouldn't pay."]}, "run_times": ["relaxation with r²SCAN+rVV10 in our DFT code (3 atoms): 7 s on 8 vCPUs (AMD EPYC).", "starting structures, relaxed by the learned potential PET-MAD-S 1.6 (48 atoms): 23 s on 4 vCPUs (AMD EPYC).", "r²SCAN+rVV10 relaxations in our DFT code, with searches for lower electronic states, 14 runs (48 to 49 atoms): 19 to 253 s each on 16 vCPUs (AMD EPYC, Intel Xeon).", "a search for resting places and paths, by the learned potential PET-MAD-S 1.6 (49 atoms): 1,469 s on 8 vCPUs (AMD EPYC).", "r²SCAN+rVV10 climbing elastic band in our DFT code, with a search for lower electronic states at its top, 7 runs (49 atoms): 519 to 2,290 s each on 16 vCPUs (AMD EPYC, Intel Xeon).", "single points in our DFT code, with searches for lower electronic states, by r²SCAN+rVV10, rev-vdW-DF2, RPBE, 4 runs (1 to 49 atoms): 134 to 369 s each on 16 vCPUs (AMD EPYC, Intel Xeon).", "HSE06+rVV10 single point in our DFT code, started from r²SCAN+rVV10's, with searches for lower electronic states, 2 runs (49 atoms): 19 to 37 s each on one H100.", "single points in our DFT code, with searches for lower electronic states, by r²SCAN+rVV10 (48 atoms): 72 s on 16 vCPUs (Intel Xeon).", "HSE06+rVV10 single point in our DFT code, started from r²SCAN+rVV10's, with searches for lower electronic states, 2 runs (1 to 48 atoms): 19 s each on one H200.", "r²SCAN+rVV10 relaxation of the solid metal in our DFT code (1 atoms): 21 s on 8 vCPUs (AMD EPYC)."]}